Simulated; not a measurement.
{"film": "amorphous In–Ga oxide (In:Ga = 3:1)", "defect": "one added H", "method": "Plane-wave PAW DFT in VASP 6.6.1, with the potentials In_d, Ga_d_GW, Zn, O and H, at 450 eV, in a periodic amorphous cell of about 72 metal atoms, made self-consistent at the one k-point (¼, ¼, ¼). Each run begins with a rough one in PBEsol, which in a charged cell gives a BRMIX warning, as it starts from neutral atoms. Every run is a single point at a structure that r²SCAN relaxed in our DFT code, in a cell that a learned potential had quenched. A defect's structure is a minimum from a search about one site. It needn't be the lowest there, nor its charge the stable one. The cell has one defect for about 100 O, and a uniform background cancels any charge. Its O are matched to the perfect film's by the least movement, which also names any vacant site, and a distance from the defect is from the nearest of that site and its H. r²SCAN and LAK are meta-GGAs, and HSE06 is a screened hybrid. A quadrupole coupling, as NMR sees it, is C_Q = eQV_zz/h, where V_zz is the largest principal value in size of the electric field gradient at the nucleus, with the atoms at rest and no spin. η is that tensor's asymmetry, from 0 to 1, and near 1 the sign of C_Q means little. Q is 2.85783 for ²H, −25.58 for ¹⁷O, 772 for ¹¹⁵In, 107 for ⁷¹Ga and 122 for ⁶⁷Zn, in mb (Pyykkö, Mol. Phys. 116, 1328, 2018), the last good to 8%. The cores are frozen, so their polarisation is left out. The atoms described are any H, any hydroxyl's O, the nearest metal to any H on metal and, where electrons are trapped, the nearby metal or pair of metals whose spheres gain most s electrons in r²SCAN. Beside an H, those must also match the metals that hold the electrons in our DFT code. If that leaves no O or no metal, the most changed one is added, which is that within 4 Å whose 1s level the defect moves most, up or down. In, Ga and Zn count as bonded to O within 2.65, 2.35 and 2.5 Å, and to H within 2.45, 2.2 and 2.25, and H to O within 1.3.", "film's_making": "The film is modelled by 8 cubic, periodic and stoichiometric cells of 180 atoms, with no surface and no hydrogen of their own. A learned potential cooled each from a melt, at 10 K/ps from 1,900 to 700 K, at no pressure. r²SCAN relaxed the cells to zero pressure, though a cube keeps a shear stress of about 1 GPa, and aged them: it put a vacancy (neutral, and +2) or a proton at each O, or a hydride beside each metal atom, relaxed, undid that and relaxed again, and kept any form that was over 0.04 eV lower with no O–O or metal–metal bond. A wider search can still find lower ones. A sputtered or ALD film isn't made so, and its structure may differ.", "known_errors": "Against PySCF's r²SCAN with all electrons in 11 small molecules, the gradients at In, Ga and Zn were on average 10 to 12% too small with the usual potentials, and 2 to 4% with semicore ones, which free the next s and p shells. With either they were about 4% too small at O, and 3% too large at H. In four cells of amorphous InGaZnO₄, semicore potentials raised In's by 10%, Ga's by 9% and Zn's by 4%. No value here is corrected for that. In five defects' cells with the usual potentials, a cutoff of 600 eV or four k-points moved an element's in r²SCAN by under 1% on average. No larger cell was tried, and no second code has repeated a film.", "lab_check": "Against seven measured couplings of Zn, Ga and O in crystalline oxides and hydroxides, r²SCAN's median miss was 20%, which misses our bar of 15%, LAK's 20% and HSE06's 18%. r²SCAN's were 20 to 26% too small at three Ga, 43% at the one Zn, and up to 17% too large at three O. With semicore potentials, which we tried afterwards, its median miss was 18%. We found none at In or H, or in a film.", "series": "Quadrupole couplings: added H atoms in amorphous In–Ga oxide (In:Ga = 3:1)", "cell": {"name": "cell 2, site 136", "atoms_with_no_defect": "In54 Ga18 O108", "side_Å": 13.36, "film's_density_g/cm³": 6.51}, "charge": "−1", "hydrogen_is": "a hydroxyl", "atoms_within_4_Å_of_the_defect_or_described_below,_by_their_numbers_in_this_cell,_xyz_in_Å": "H 180: 0.00 0.00 0.00; O 119: -0.38 -0.80 -0.43; O 173: 0.52 1.65 0.53; In 51: -1.47 1.56 1.26; In 46: 0.93 -1.07 -2.05; O 141: -1.81 -0.53 1.77; O 91: 1.80 -0.93 1.88; In 12: -2.52 -1.25 0.01; O 136: -2.53 1.07 -0.62; In 4: -0.16 -1.36 2.62; O 143: 1.92 0.81 -2.13; In 41: 1.12 2.69 -1.17; Ga 63: -1.80 1.21 -2.33; O 140: -0.09 0.92 3.08; In 16: 1.79 1.45 2.24; O 114: -0.88 -0.05 -3.26; In 30: 1.86 -2.83 0.39; O 170: 0.01 -3.28 1.42; O 107: -0.68 2.68 -2.37; O 132: -0.38 -2.71 -2.46; In 52: 4.12 -1.69 -1.42", "about_this_form": ["In r²SCAN this form's highest filled level lies over the conduction edge or within 0.3 eV of it, so in a larger cell the band may take its electrons.", "Its H is bonded as at charge +1, and metals nearby trap the two further electrons. Except in Ga-rich films with no In, such forms nearly always lie over their site's form at +1 in HSE06, even with the Fermi level at the conduction edge.", "The film doesn't go back once this defect is undone, so its changes include a lasting rearrangement."], "nuclei": [{"nucleus": "²H of atom 180", "is": "a hydroxyl's H", "neighbours_(and_how_many_O_each_metal_has)": "nearest O at 0.982 and 1.81 Å; its O has In at 2.10 Å (5 O), In at 2.24 Å (6 O)", "C_Q_MHz": {"r²SCAN": 0.238, "LAK": 0.237, "HSE06": 0.24}, "η": {"r²SCAN": 0.11, "LAK": 0.11, "HSE06": 0.1}}, {"nucleus": "¹⁷O of atom 119", "is": "a hydroxyl's O", "neighbours_(and_how_many_O_each_metal_has)": "In at 2.10 Å (5 O), In at 2.24 Å (6 O); H at 0.982 Å", "from_the_defect_Å": 0.98, "in_the_perfect_film": "In at 2.03 Å (5 O), In at 2.05 Å (6 O), In at 2.07 Å (5 O)", "moved_from_there_Å": 2.92, "in_the_perfect_film_in_r²SCAN": {"C_Q_MHz": 5.41, "η": 0.16}, "C_Q_MHz": {"r²SCAN": -5.81, "LAK": -6.17, "HSE06": -5.82}, "η": {"r²SCAN": 0.94, "LAK": 0.79, "HSE06": 0.99}}, {"nucleus": "¹¹⁵In of atom 30", "is": "a metal with a share of the trapped electrons", "neighbours": "O at 2.17, 2.25, 2.26, 2.28 and 2.42 Å; nearest metal In at 3.11 Å", "from_the_defect_Å": 3.41, "in_the_perfect_film": "O at 2.05, 2.14, 2.18, 2.21, 2.27 and 2.29 Å; nearest metal In at 3.06 Å", "moved_from_there_Å": 0.29, "s_electrons_gained_in_r²SCAN": 0.08, "in_the_perfect_film_in_r²SCAN": {"C_Q_MHz": -229, "η": 0.24}, "C_Q_MHz": {"r²SCAN": -167, "LAK": -179, "HSE06": -182}, "η": {"r²SCAN": 0.78, "LAK": 0.74, "HSE06": 0.74}}, {"nucleus": "¹¹⁵In of atom 52", "is": "a metal with a share of the trapped electrons", "neighbours": "O at 2.10, 2.13, 2.21 and 2.21 Å; nearest metal In at 3.11 Å", "from_the_defect_Å": 4.67, "in_the_perfect_film": "O at 2.07, 2.09, 2.10, 2.26 and 2.27 Å; nearest metal In at 3.27 Å", "moved_from_there_Å": 0.16, "s_electrons_gained_in_r²SCAN": 0.06, "in_the_perfect_film_in_r²SCAN": {"C_Q_MHz": -163, "η": 0.67}, "C_Q_MHz": {"r²SCAN": 196, "LAK": 179, "HSE06": 201}, "η": {"r²SCAN": 0.53, "LAK": 0.56, "HSE06": 0.54}}], "other_atoms_within_4_Å": {"columns": "the atom (and its neighbours), its distance from the defect in Å, C_Q in MHz in the perfect film in r²SCAN, the same here in r²SCAN, LAK and HSE06, and η here in r²SCAN", "rows": ["O 173 (In3) 1.81 5.56 4.64 4.32 4.90 0.37", "In 51 (6 O) 2.49 214 -199 -199 -211 0.64", "In 46 (5 O) 2.49 454 184 -172 -190 0.97", "O 141 (In4, was In3) 2.58 -3.02 -2.53 -2.41 -2.63 0.41", "O 91 (In4) 2.77 3.76 -2.29 -2.16 -2.48 0.82", "In 12 (6 O, was 5 O) 2.82 217 -399 -398 -417 0.63", "O 136 (In3Ga) 2.82 -1.90 -2.70 -2.60 -2.75 0.69", "In 4 (5 O, was 6 O) 2.96 -158 -262 -261 -273 0.64", "O 143 (In3) 2.98 5.08 4.69 4.28 5.01 0.43", "In 41 (5 O) 3.14 354 291 288 310 0.80", "Ga 63 (4 O) 3.19 16.0 17.9 18.0 18.6 0.95", "O 140 (In4) 3.21 1.51 2.32 2.25 2.36 0.81", "In 16 (6 O) 3.22 -295 271 269 285 0.61", "O 114 (In3Ga) 3.37 -3.03 -3.92 -3.78 -4.02 0.44", "O 170 (In4) 3.58 2.14 3.05 2.89 3.11 0.55", "O 107 (In3Ga) 3.64 -2.55 -2.38 -2.25 -2.51 0.64", "O 132 (In3) 3.67 4.97 4.90 4.45 5.16 0.47"]}, "run_times": ["r²SCAN ground state, with core levels and field gradients, in VASP, 2 runs (180 to 181 atoms): 630 to 739 s each on 16 vCPUs (AMD EPYC).", "LAK ground state, with core levels and field gradients, in VASP (181 atoms): 941 s on 16 vCPUs (AMD EPYC).", "HSE06 ground state, with core levels and field gradients, in VASP (181 atoms): 3,056 s on 16 vCPUs (Intel Xeon)."]}